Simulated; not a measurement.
{"formula": "YVF5", "space_group": "C2/c", "property": "magnetic ordering temperature, exchange couplings and magnons", "method": {"name": "r²SCAN+U (U = 1 eV on V) fit to collinear orders' energies, with a classical Monte Carlo", "program": "The DFT code and UppASD 6.0.2", "known_error": "On oxides and fluorides with a U it was mostly too low, and came within a quarter of the measured ordering temperature for 7 of 9 in our first test but only 1 of 11 in a second, where it gave 0.1 to 2 times the measured one, and it was far too high for a ferromagnetic iodide."}, "notes": ["These values belong to the calculated collinear order, which may well not be the real one, and another order would have others.", "The couplings are from the energies of collinear orders, with the relaxed crystal held. 16 runs were made, in cells of up to 28 atoms. The k-meshes have 24 to 48 points.", "The model leaves out anisotropy, which can hold a collinear order against a small gain.", "The Curie–Weiss temperature is much rougher than an ordering temperature, and can have the wrong sign where couplings compete.", "A coupling's neighbours are the number of such pairs that an atom of its first site has, on average.", "With the same couplings, quantum spins S would have mean-field and Curie–Weiss temperatures (S + 1)/S times as large as these classical ones.", "With a U the couplings and magnons may still be too strong. Classical spins order too low, which can hide that in the temperature.", "The remaining notes are on the crystal's structure and ground state.", "In our tests on five chlorides and bromides, the gap in r²SCAN with a U was up to 1.5 eV too narrow. We have tested no fluoride, whose gap may be several eV too narrow.", "r²SCAN+U can choose the wrong magnetic order, or give one to a crystal that really has none."], "caution": "Some of these results are doubtful; see the notes after them.", "values": {"neel_temperature_K": null, "mean_field_temperature_K": null, "curie_weiss_temperature_K": -0.91, "model_keeps_the_order": false, "magnon_bandwidth_meV": null, "mean_spins_with_what_they_induce_μB": {"V": 3.0}, "chief_couplings": [{"pair": "V–V", "distance_Å": 3.8, "neighbours": 2, "spins": "opposed", "J_meV": -0.06}, {"pair": "V–V", "distance_Å": 5.66, "neighbours": 4, "spins": "parallel", "J_meV": -0.01}, {"pair": "V–V", "distance_Å": 5.67, "neighbours": 4, "spins": "opposed", "J_meV": -0.01}, {"pair": "V–V", "distance_Å": 6.7, "neighbours": 2, "spins": "parallel", "J_meV": 0.01}, {"pair": "V–V", "distance_Å": 7.6, "neighbours": 2, "spins": "parallel", "J_meV": 0.0}, {"pair": "V–V", "distance_Å": 7.7, "neighbours": 4, "spins": "opposed", "J_meV": -0.01}]}, "structure": {"cell": {"a": 9.117, "b": 6.698, "c": 7.598, "beta": 114.3}, "sites": [["Y", "4e", 0, 0.45, 0.25], ["V", "4a", 0, 0, 0], ["F", "4e", 0, 0.1168, 0.25], ["F", "8f", 0.0082, 0.314, 0.9648], ["F", "8f", 0.245, 0.0271, 0.627]], "relaxed_in": "r²SCAN+U (U = 1 eV on V)", "starting_structure": "a calculated one from the Alexandria database"}, "ground_state": {"method": "r²SCAN+U", "program": "dft", "energy_above_hull_meV_per_atom": 69, "magnetic_order": "antiferromagnetic", "kind_of_order_is_decided_in_this_method": false}, "notes_on_the_results": {"notes": ["They are fitted to E = −Σ J e·e over pairs of unit vectors, so a positive J favours parallel spins. There are 7 couplings, out to 7.7 Å, which take in those of longer bonds. The fit misses the energies by 0.00 meV per spin, where those energies span 0.21 meV per spin.", "All of one atom's couplings add up to: V +0.18 meV. In such a sum each counts as positive where it favours this order. In the model, parallel spins lie 0.21 meV per spin above this order, with the structure held.", "Cooled in UppASD, the model ends in a spiral or canted state, under 0.01 meV per spin below this order. That gain is 2.3% of the cooled state's energy. In that state the V–V pairs at 5.66 Å that are parallel in this order have a mean cosine of −0.14, and the V–V pairs at 5.67 Å that are opposed in this order have a mean cosine of −0.10.", "In a classical Monte Carlo (UppASD) the cooled state orders at 0.36 K, against 0.71 K in mean field. Since that state isn't the collinear order that was calculated, neither of its temperatures is given as a value.", "The remaining notes are on the crystal's structure and ground state.", "The magnetic order is undecided, since the lowest states are too close to rank with confidence.", "The gap depends on the order: in r²SCAN+U and on the same k-points, another state, with a net moment of 3.0 μB per formula unit, has a gap that is 0.31 eV narrower."]}, "run_times": {"this_property": ["r²SCAN+U single point, 2 runs (14 atoms, 48 k-points, spin-polarised): 16 to 18 s each on 4 vCPUs (AMD EPYC).", "r²SCAN+U single point, 14 runs (28 atoms, spin-polarised): from 8 s to 21 s (both of those: 24 k-points) on 16 vCPUs (AMD EPYC), summing to 3.1 min.", "UppASD, classical Heisenberg Monte Carlo temperature scan with the model's ground state (2 spins and 18 couplings per cell, supercells of some thousands of spins): 47 s on 16 vCPUs (AMD EPYC).", "Together these used 64 vCPU-minutes."]}}